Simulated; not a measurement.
{"formula": "Sm(SeO3)Cl", "space_group": "Pnma", "property": "point defect", "of": {"defect": "interstitial Cl"}, "method": {"name": "HSE06 supercell at one k-point, with the atoms held where r²SCAN left them after a search in PBEsol, and corrected for its size", "program": "VASP 6.6.1, with our DFT code for the band gap and the permittivities, and pydefect 0.10.1 for the correction"}, "notes": ["Charges from +3 to −1 were calculated, in a supercell of 48 atoms whose images lie 10.2 Å apart. There, at one mean-value k-point, away from Γ, VASP relaxed 22 defect structures with PBEsol, and then, with r²SCAN, the best at each charge that the defect held. A relaxation stops, often at its first step in the second functional, once it is predicted to gain under 4 meV more in the first or 8 meV in the second, and that gain is counted. One that runs out of steps may have up to 50 meV left. The size correction (after Kumagai and Oba) uses a static permittivity of 7.7 to 9.0 by axis.", "Only its likeliest places were calculated, so a lower one may have been missed.", "The remaining notes are on the crystal's structure and ground state.", "Sm is calculated as trivalent, with its 4f electrons held in the core, so their moment and levels are left out. Its PAW file is pslibrary's, regenerated with an added f projector that was set by agreement with VASP.", "Sm's empty 4f level may really lie below the conduction band, and narrow the gap.", "The gap in r²SCAN is usually too narrow, unless a real 4f level lies inside it."], "caution": "Some of these results are doubtful; see the notes after them.", "structure": {"cell": {"a": 7.38, "b": 7.104, "c": 8.974}, "sites": [["Sm", "4c", 0.1087, 0.25, 0.0382], ["Se", "4c", 0.213, 0.25, 0.6308], ["Cl", "4c", 0.4438, 0.25, 0.1823], ["O", "4c", 0.2519, 0.25, 0.8145], ["O", "8d", 0.143, 0.5754, 0.0688]], "relaxed_in": "r²SCAN", "starting_structure": "a calculated one from the Materials Project"}, "values": {"stable_charges": null, "transition_levels": null}, "ground_state": {"method": "r²SCAN", "program": "our DFT code", "energy_above_hull_meV_per_atom": 0, "magnetic_order_without_4f_moments": "none"}, "notes_on_the_results": {"notes": ["VASP then ran HSE06 on five of the defect's structures and on the perfect cell, with the atoms held. Those are the states that were stable in r²SCAN or might become so, and the hybrid hasn't tested any other charge. The valence-band top is the perfect cell's highest level, moved by r²SCAN's step from its k-point to the true top, and the gap of 6.0 eV is HSE06's by our DFT code. The 4f electrons of Sm are held in the core, so any band edge, level or trapping that they would bring is left out.", "Its levels in HSE06 aren't settled, since not every run finished soundly.", "Counting from the valence-band top, the study from r²SCAN's energies, in the same gap, has (+1/−1) at 1.65 eV.", "These further numbers aren't settled. By HSE06's own states, at +3, +1, 0 and −1, (+3/+1) lies 0.06 eV above the valence-band top, and (+1/−1) lies 1.70 eV above the valence-band top."], "on_the_method": {"known_error": "This sort of defect wasn't checked systematically, but donors' levels deeper than 0.1 eV were 0.3 eV from measured ones on average, and anion vacancies' 0.5 eV."}}, "run_times": {"this_property": ["Our DFT code, r²SCAN single point (24 atoms, 24 k-points): 25 s on 4 vCPUs (Intel Xeon).", "Our DFT code, HSE06 single point with band energies (24 atoms, 3×3×3 k-mesh, bands at 3 k-points): 4.9 min on 16 vCPUs (Intel Xeon).", "Our DFT code, r²SCAN single point with band energies (24 atoms, 54 k-points, bands at 4 k-points): 47 s on 4 vCPUs (Intel Xeon).", "Our DFT code, r²SCAN DFPT Γ-point phonons, permittivity and Born charges with their ground state (24 atoms, 24 k-points, 32-point k-mesh for the field's response in a reduced basis): 9.6 min on 16 vCPUs (AMD EPYC).", "pydefect, finite-size charge corrections, 27 runs: 1 to 3 s each on 4 vCPUs (AMD EPYC), summing to 57 s.", "Its runs, timed or not, include those on the perfect crystal, and the semilocal search for the defect's structures."]}}